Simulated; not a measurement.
{"formula": "BaMnSi3O9", "space_group": "P-6c2", "property": "Bader charges", "method": {"name": "r²SCAN+U (U = 1.7 eV on Mn), with Bader's analysis of the density", "program": "our DFT code", "known_error": "In our tests on over 100 crystals, our DFT code's and VASP's mean charges of an element differed by 0.01 e in the median, and by about 0.3 e at most, in perchlorates, where our DFT code's match a calculation with all the electrons."}, "notes": ["Sites are numbered by element in the order of the structure's list, and are given only where an element's atoms differ by 0.05 e or more.", "A Bader charge is not an oxidation state: in a salt it's usually smaller, and in an alloy it also counts how the atoms share the space.", "Our own script averages the atoms' charges, and gives any maximum of the density on a bond between two like atoms of a non-metal or metalloid to those atoms.", "The remaining notes are on the crystal's structure and ground state.", "In our tests on oxides, the gap in r²SCAN with a U missed measured ones by 0.5 eV on average, and was about as often too wide as too narrow.", "r²SCAN+U can choose the wrong magnetic order, or give one to a crystal that really has none."], "structure": {"cell": {"a": 6.584, "c": 9.639}, "sites": [["Ba", "2a", 0, 0, 0], ["Mn", "2c", "1/3", "2/3", 0], ["Si", "6k", 0.4529, 0.0383, 0.25], ["O", "6k", 0.4067, 0.263, 0.25], ["O", "12l", 0.1009, 0.4266, 0.1103]], "relaxed_in": "r²SCAN+U (U = 1.7 eV on Mn)", "starting_structure": "a guess, made by putting other elements into another crystal's structure, and relaxing or resizing it with learned potentials"}, "values": {"mean_charges_e": {"Ba": 1.71, "Mn": 2.15, "Si": 3.33, "O": -1.54}, "charges_of_unlike_sites_e": {"O1": -1.69, "O2": -1.46}, "mean_basin_volumes_Å3": {"Ba": 25.6, "Mn": 6.4, "Si": 2.8, "O": 15.3}}, "ground_state": {"method": "r²SCAN+U", "program": "our DFT code", "energy_above_hull_meV_per_atom": 0, "magnetic_order": "antiferromagnetic"}, "run_times": {"this_property": ["Our DFT code, r²SCAN+U single point with Bader charges (56 atoms, 72 k-points, spin-polarised): 2.6 min on 16 vCPUs (AMD EPYC)."]}}